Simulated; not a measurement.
{"formula": "CaIn2P2", "space_group": "R-3m", "property": "lattice thermal conductivity", "of": {"temperature_K": 600}, "method": {"name": "the phonons' Boltzmann equation with three-phonon, four-phonon and isotope scattering, and wave-like tunnelling between branches, on forces from r²SCAN+rVV10", "program": "The DFT code, phono3py 4.13 and FourPhonon 1.3, with our own scripts for the force constants", "known_error": "In our test of r²SCAN near 300 K on 44 crystals that are bonded in three dimensions, it lay typically 13% above single crystals' measured values and 50% above polycrystals', and one in ten was off by a factor of 2."}, "notes": ["The crystal is taken as perfectly ordered, and any mixing of its elements on one kind of site, as in a solid solution, would usually lower the conductivity, and greatly if their masses differ widely.", "The conductivity is a mean over directions, for the perfect lattice as it is at 0 K, whether or not that survives to this temperature.", "The force constants were fitted to the forces in 114 randomly displaced supercells, with Born charges found by perturbation theory with r²SCAN.", "The strongest bonds set the cubic forces' share, which says little of a loosely held atom.", "The carriers' medians are weighted by the heat that each mode carries, and that of the free path needn't be the product of the other two. These medians follow whichever modes still carry the heat, so more scattering can raise them.", "Branches are counted from the lowest at each wavevector.", "The phonons' mesh has 2,601 wavevectors, and a listed mode's share of the heat is that of all its equivalent wavevectors together. The modes nearest Γ also stand for the longer waves that the mesh misses, so their shares, and those of the lowest frequencies, depend on the mesh.", "Tunnelling between branches is in the conductivity, and is left out of the shares of the heat and of the medians.", "Wavevectors q are in the reciprocal axes of the conventional cell."], "caution": "Some of these results are doubtful; see the notes after them.", "values": {"conductivity_W_per_m_K": 3.5, "conductivity_by_axis_W_per_m_K": {"a": 3.4, "b": 3.4, "c": 3.6}, "isotopically_pure_conductivity_W_per_m_K": 3.5, "conductivity_in_100_nm_grains_W_per_m_K": 2.2, "conductivity_by_axis_within_one_100_nm_grain_W_per_m_K": {"a": 2.3, "b": 2.3, "c": 2.0}, "frequency_below_which_heat_is_carried_in_100_nm_grains_cm-1": {"50%": 61, "90%": 170}, "percent_of_heat_by_the_lowest_three_branches_in_100_nm_grains": 68, "lattice_thermal_diffusivity_mm2_per_s": 2.1, "isochoric_heat_capacity_MJ_per_m3_K": 1.65, "heat_carriers": {"median_free_path_nm": 40, "median_speed_km_per_s": 2.5, "median_lifetime_ps": 14, "percent_of_heat_capacity_that_carries_half_the_heat": 0.75}, "frequency_below_which_heat_is_carried_cm-1": {"50%": 46, "90%": 115}, "percent_of_heat_by_frequency_cm-1": {"0 to 20": 10, "20 to 40": 36, "40 to 60": 20, "60 to 80": 15, "80 to 100": 7, "100 to 120": 3, "120 to 140": 1, "140 to 160": 2, "160 to 180": 2, "180 to 200": 2, "over 200": 4}, "percent_of_heat_by_branch": {"1": 35, "2": 23, "3": 22, "4": 4, "5": 7, "6": 1, "7 to 15": 9}, "modes_that_carry_the_most_heat": [{"branch": 3, "at": "q = (0, 1/17, 1/3)", "equivalent_wavevectors": 6, "frequency_cm-1": 33, "speed_km_per_s": 4.5, "lifetime_ps": 59, "percent_of_heat": 4.5}, {"branch": 2, "at": "q = (1/17, 0, 1/3)", "equivalent_wavevectors": 6, "frequency_cm-1": 20, "speed_km_per_s": 3.0, "lifetime_ps": 120, "percent_of_heat": 4.0}, {"branch": 3, "at": "q = (0, 0, 1/3)", "equivalent_wavevectors": 2, "frequency_cm-1": 22, "speed_km_per_s": 5.1, "lifetime_ps": 110, "percent_of_heat": 3.4}, {"branch": 3, "at": "q = (1/17, 0, 0)", "equivalent_wavevectors": 6, "frequency_cm-1": 29, "speed_km_per_s": 5.2, "lifetime_ps": 27, "percent_of_heat": 3.3}, {"branch": 1, "at": "q = (1/17, 0, 0)", "equivalent_wavevectors": 6, "frequency_cm-1": 15, "speed_km_per_s": 2.8, "lifetime_ps": 79, "percent_of_heat": 2.8}, {"branch": 1, "at": "q = (1/17, 0, 1/3)", "equivalent_wavevectors": 6, "frequency_cm-1": 19, "speed_km_per_s": 2.6, "lifetime_ps": 100, "percent_of_heat": 2.6}, {"branch": 2, "at": "q = (1/17, 0, 0)", "equivalent_wavevectors": 6, "frequency_cm-1": 18, "speed_km_per_s": 3.2, "lifetime_ps": 41, "percent_of_heat": 1.9}, {"branch": 1, "at": "q = (1/17, 1/17, 1/3)", "equivalent_wavevectors": 12, "frequency_cm-1": 28, "speed_km_per_s": 2.8, "lifetime_ps": 38, "percent_of_heat": 1.8}], "heat_capacity_weighted_anharmonic_linewidth_percent_of_frequency": 3.4, "cubic_forces_at_classical_thermal_displacements_percent_of_harmonic": 28, "four_phonon_percent_of_heat_carrying_phonons_scattering": 11, "tunnelling_percent_of_conductivity": 4}, "structure": {"cell": {"a": 4.037, "c": 26.088}, "sites": [["Ca", "3a", 0, 0, 0], ["In", "6c", 0, 0, 0.4468], ["P", "6c", 0, 0, 0.265]], "relaxed_in": "r²SCAN+rVV10", "starting_structure": "a calculated one from the Alexandria database"}, "ground_state": {"method": "r²SCAN+rVV10", "program": "dft", "energy_above_hull_meV_per_atom": 0, "magnetic_order": "none"}, "notes_on_the_results": {"notes": ["The conductivity would be 12% higher without four-phonon scattering, and unchanged in the relaxation-time approximation.", "Our own correction for the longest sound waves, which phono3py's mesh samples poorly, gives 11% of the conductivity.", "The grains' walls are taken to scatter every phonon. The conductivity in grains includes 0.13 W/(m K) of tunnelling, which was calculated again with the walls' scattering added to the modes' widths. The values by axis within one grain include tunnelling.", "Tunnelling isn't calculated again for the mean values without four-phonon scattering and with one isotope of each element, but is held at 0.13 W/(m K).", "By the fitted force constants, the lowest optical mode at Γ is 66 cm⁻¹, moving the atoms mostly perpendicular to c, with 89% of its kinetic energy on In and 11% on P; and the lowest mode of the waves that double the cell, at q = (0, 0, 3/2), is 40 cm⁻¹, moving the atoms mostly perpendicular to c, with 71% of its kinetic energy on In, 16% on P and 12% on Ca. Under 40 cm⁻¹ the fit can be off by tens of cm⁻¹, and can hide a weak instability. A mode can be low because its atoms are heavy, so these shares needn't show which atom is held most loosely.", "A separate calculation of its harmonic spectrum, by frozen waves, found no imaginary mode at its own wavevectors.", "The remaining notes are on the crystal's structure and ground state.", "At its size, the gap in r²SCAN+rVV10 is typically 20 to 40% too narrow, by our tests, and can be under half the real one."]}, "run_times": {"this_property": ["Drawing of randomly displaced supercells: 1 s on 4 vCPUs (AMD EPYC).", "r²SCAN+rVV10 single point, 104 runs: from 8 s (20 atoms, 2×2×2 k-mesh) to 22 s (30 atoms, 8 k-points) on 4 vCPUs (AMD EPYC), summing to 27 min.", "r²SCAN+rVV10 single point, 14 runs (30 atoms): from 7 s (12 k-points) to 21 s (36 k-points) on 16 vCPUs (AMD EPYC), summing to 2.5 min.", "r²SCAN DFPT permittivity and Born charges with their ground state (5 atoms, 242 k-points, 512-point k-mesh for the density and further k-points of its own for the field's response): 27 s on 16 vCPUs (AMD EPYC).", "phono3py and FourPhonon, phonon Boltzmann transport with three-phonon scattering and randomly sampled four-phonon processes, after a fit of force constants to given forces (5 atoms, 2,601 three-phonon q-points): 2.8 min on 16 vCPUs (AMD EPYC).", "Together these used 3.4 vCPU-hours."]}}